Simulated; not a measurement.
{"material": "amorphous Al₀.₈Y₀.₂O₁.₂₉N₀.₁₄ on 4H-SiC", "family": "amorphous insulators on GaN and silicon carbide", "design": {"channel": "4H-SiC", "host": "Al", "guest": "Y", "share": 0.2, "nitrogen": 0.1}, "what": "one cell of amorphous Al₀.₈Y₀.₂O₁.₂₉N₀.₁₄", "formula": "Al39Y10N7O63", "method": "Quenched from the melt with the learned potential PET-MAD, which also gave the vibrations, and relaxed with its cell in r²SCAN (our DFT code). The gap with vibrations is from one snapshot, so its difference from the gap at rest is noisy. A gap is at Γ. It passes over one filled level for every 20 anions, and up to as many empty ones that are spread over fewer than ten atoms. Our DFT code is version 0.2.0, and VASP is version 6.6.1, in our patched build r10. PET-MAD gives forces in two ways, as the gradient of its energy and by a quicker direct prediction, which needn't agree with it. This cell was quenched with the gradient, and the glasses in the method's own check against measurements with the direct forces. The optical permittivity is from r²SCAN in VASP.", "check_against_measurements": {"summary": "Barriers for holes were compared with 18 photoemission values from three groups, mostly of simple oxides on GaN. A change of insulator within one group's values was 0.63 eV off, against 1.03 eV for predicting no change, but among the metal oxides alone it was hardly better than predicting no change. Barriers for electrons failed the same check (1.6 eV off, no better than no change), and oxynitrides, the interface's own dipole and the other properties are unchecked.", "properties": {"barrier for holes": {"bar": "missed, with an error in a change of 0.63 eV, where 0.5 was allowed and predicting no change gives 1.03", "least_change_taken_as_resolved": "0.65 eV"}}, "failed": {"barrier for electrons": "an error in a change of 1.63 eV, against a bar of 0.50 and 1.60 for predicting no change"}}, "known_limit": "Against 12 measured cases on GaN and SiC, ten of this method's conduction edges were within about 0.8 eV, as often high as low. MgO's was about 3 eV too low, and that of an oxide of Al and Ti 1.5 eV too high. So a change in the barrier for electrons between insulators was no better than predicting none.", "caveats": ["By our own rule, a cell is partly crystallised if its cations' strongest Bragg peak is over half a perfect crystal's. Glassy ones have 0.15 to 0.4 of it, and some lie between.", "The hybrid's gaps of these glasses can miss those of real films by about 2 eV either way. Silica's is 9.9 eV against a measured 8.9 (Afanas'ev and Stesmans, 2000), and MgO's barriers on GaN are 2.3 eV for holes and 0.1 for electrons, against a measured 1.2 and 2.8 (Supardan and colleagues, 2019)."], "quench_ps": 13.8, "partly_crystallised": false, "density_g_cm3": 3.488, "optical_permittivity_zz": 3.082, "gap_ev": {"r2scan": 4.218, "hse06": 5.198, "dielectric_dependent_pbe0": 6.634, "dielectric_dependent_pbe0_with_vibrations": 6.559}, "cations": {"Al": {"anions_around": 4.179, "median_bond_angstrom": 1.796}, "Y": {"anions_around": 6.7, "median_bond_angstrom": 2.331}}, "largest_force_left_ev_angstrom": 0.048, "structure_from_learned_potential": {"lattice_angstrom": [[11.35, 0.0, 0.0], [0.0, 11.35, 0.0], [0.0, 0.0, 11.35]], "sites_fractional": [["O", 0.6431, 0.0229, 0.4161], ["O", 0.4396, 0.0909, 0.4994], ["N", 0.5925, 0.701, 0.683], ["O", 0.692, 0.7365, 0.2833], ["O", 0.5936, 0.3045, 0.1484], ["O", 0.7814, 0.1323, 0.1012], ["O", 0.2332, 0.5333, 0.8794], ["Al", 0.146, 0.9355, 0.3394], ["Y", 0.6047, 0.756, 0.105], ["O", 0.2037, 0.8537, 0.2265], ["O", 0.0366, 0.1599, 0.4812], ["N", 0.602, 0.9632, 0.6603], ["O", 0.4241, 0.4285, 0.2872], ["N", 0.6295, 0.5588, 0.1376], ["Al", 0.5242, 0.437, 0.413], ["O", 0.8533, 0.5013, 0.2376], ["Al", 0.3023, 0.6554, 0.7777], ["Al", 0.1284, 0.9575, 0.0007], ["Y", 0.8955, 0.7987, 0.943], ["Y", 0.8869, 0.7651, 0.3615], ["O", 0.0322, 0.8726, 0.0821], ["Al", 0.0831, 0.3224, 0.1038], ["Y", 0.776, 0.3109, 0.2273], ["Al", 0.6953, 0.516, 0.9949], ["Al", 0.6301, 0.8776, 0.346], ["Y", 0.6105, 0.2243, 0.9748], ["Al", 0.3913, 0.9806, 0.4009], ["O", 0.8301, 0.2838, 0.8179], ["O", 0.7937, 0.5981, 0.6431], ["Al", 0.7563, 0.9056, 0.6343], ["Al", 0.2953, 0.5795, 0.0087], ["Al", 0.361, 0.2235, 0.5112], ["O", 0.234, 0.0929, 0.8138], ["O", 0.4847, 0.9158, 0.8469], ["Y", 0.8612, 0.2304, 0.6313], ["Y", 0.4226, 0.4091, 0.8481], ["Al", 0.5881, 0.0754, 0.5484], ["O", 0.9566, 0.6697, 0.0699], ["O", 0.833, 0.439, 0.0194], ["N", 0.5278, 0.592, 0.4761], ["Al", 0.5056, 0.8356, 0.7056], ["O", 0.4337, 0.7028, 0.2403], ["Al", 0.7315, 0.6789, 0.7625], ["N", 0.85, 0.0245, 0.5681], ["O", 0.4425, 0.1132, 0.0215], ["Al", 0.1871, 0.2493, 0.761], ["O", 0.2675, 0.6837, 0.432], ["O", 0.7905, 0.6015, 0.4294], ["O", 0.3944, 0.4718, 0.0496], ["Al", 0.9383, 0.5244, 0.1122], ["Al", 0.2369, 0.1308, 0.2033], ["O", 0.6988, 0.0732, 0.8804], ["Al", 0.7946, 0.0428, 0.4149], ["Al", 0.3213, 0.7764, 0.1716], ["O", 0.9697, 0.5162, 0.8389], ["O", 0.2716, 0.2507, 0.3889], ["O", 0.7294, 0.6489, 0.9156], ["O", 0.3806, 0.6914, 0.9163], ["Al", 0.4244, 0.6959, 0.3961], ["O", 0.2745, 0.2895, 0.8916], ["O", 0.2527, 0.9419, 0.45], ["Al", 0.0828, 0.7378, 0.1415], ["Al", 0.5644, 0.2939, 0.6598], ["O", 0.011, 0.9889, 0.8941], ["O", 0.4041, 0.8688, 0.0739], ["O", 0.2261, 0.2841, 0.1689], ["O", 0.6619, 0.424, 0.3471], ["Al", 0.5104, 0.5663, 0.6405], ["Al", 0.7156, 0.5638, 0.284], ["O", 0.0901, 0.9443, 0.6513], ["O", 0.4765, 0.3281, 0.5189], ["O", 0.3538, 0.788, 0.6925], ["O", 0.8082, 0.818, 0.756], ["O", 0.1552, 0.661, 0.719], ["Al", 0.2784, 0.3717, 0.2915], ["O", 0.9887, 0.2777, 0.2198], ["Al", 0.8936, 0.5404, 0.537], ["O", 0.0376, 0.1715, 0.7314], ["Al", 0.1338, 0.6083, 0.3882], ["O", 0.081, 0.4724, 0.1004], ["O", 0.0083, 0.2762, 0.9734], ["Al", 0.007, 0.0122, 0.5407], ["O", 0.2604, 0.2388, 0.6222], ["O", 0.6689, 0.2047, 0.5873], ["O", 0.3638, 0.0483, 0.2549], ["Y", 0.1214, 0.34, 0.5233], ["O", 0.0263, 0.8975, 0.4302], ["Al", 0.9961, 0.1719, 0.3282], ["O", 0.0244, 0.623, 0.5017], ["O", 0.7335, 0.8143, 0.5001], ["Al", 0.0999, 0.0333, 0.7729], ["O", 0.1313, 0.3919, 0.7094], ["Al", 0.919, 0.3856, 0.8967], ["O", 0.5974, 0.4134, 0.9351], ["O", 0.2243, 0.6766, 0.1015], ["N", 0.5083, 0.2067, 0.7877], ["O", 0.1761, 0.4611, 0.3689], ["O", 0.1092, 0.0739, 0.275], ["O", 0.5781, 0.4397, 0.6969], ["O", 0.8178, 0.9433, 0.294], ["Al", 0.7457, 0.9869, 0.1539], ["Al", 0.5697, 0.0494, 0.7969], ["Al", 0.1096, 0.5245, 0.7842], ["Al", 0.3106, 0.146, 0.9386], ["O", 0.7679, 0.8707, 0.0525], ["Al", 0.3668, 0.8478, 0.9212], ["O", 0.8417, 0.1752, 0.3565], ["N", 0.5946, 0.9456, 0.1959], ["Y", 0.1898, 0.7929, 0.5831], ["O", 0.2107, 0.0816, 0.0538], ["O", 0.9283, 0.3902, 0.5429], ["Y", 0.8785, 0.1288, 0.9279], ["Al", 0.4623, 0.0065, 0.1355], ["Al", 0.5142, 0.4417, 0.1482], ["O", 0.2199, 0.8777, 0.9098], ["O", 0.3763, 0.5417, 0.7064], ["Al", 0.682, 0.6662, 0.5341], ["O", 0.4804, 0.8501, 0.4118], ["O", 0.0501, 0.6866, 0.2838]]}, "structure_after_r2scan": {"lattice_angstrom": [[11.09, -0.023, -0.039], [-0.023, 11.265, 0.266], [-0.039, 0.266, 11.619]], "sites_fractional": [["O", 0.6403, 0.0257, 0.4169], ["O", 0.4366, 0.0885, 0.4987], ["N", 0.591, 0.6953, 0.6807], ["O", 0.6943, 0.7321, 0.2857], ["O", 0.5899, 0.3018, 0.1407], ["O", 0.783, 0.131, 0.0941], ["O", 0.2196, 0.5483, 0.8904], ["Al", 0.1462, 0.9316, 0.3361], ["Y", 0.6021, 0.7571, 0.1123], ["O", 0.2009, 0.8509, 0.2243], ["O", 0.0386, 0.1632, 0.4734], ["N", 0.6067, 0.9587, 0.659], ["O", 0.4227, 0.4218, 0.2925], ["N", 0.6289, 0.5558, 0.1407], ["Al", 0.5209, 0.434, 0.4173], ["O", 0.8587, 0.5034, 0.2423], ["Al", 0.2931, 0.6779, 0.7858], ["Al", 0.1347, 0.9565, 0.9894], ["Y", 0.8926, 0.7987, 0.9388], ["Y", 0.8859, 0.7598, 0.3703], ["O", 0.0278, 0.8779, 0.0723], ["Al", 0.0906, 0.3123, 0.0999], ["Y", 0.77, 0.3137, 0.2233], ["Al", 0.6973, 0.5196, 0.0026], ["Al", 0.6355, 0.8785, 0.3454], ["Y", 0.6274, 0.2281, 0.9681], ["Al", 0.398, 0.9833, 0.3947], ["O", 0.821, 0.2859, 0.836], ["O", 0.7921, 0.5898, 0.6444], ["Al", 0.7596, 0.8989, 0.6289], ["Al", 0.2321, 0.5408, 0.0401], ["Al", 0.3535, 0.2184, 0.5146], ["O", 0.2406, 0.1038, 0.8152], ["O", 0.5001, 0.9104, 0.8492], ["Y", 0.8521, 0.2243, 0.6496], ["Y", 0.418, 0.4618, 0.8695], ["Al", 0.5885, 0.0752, 0.5484], ["O", 0.9645, 0.6662, 0.0662], ["O", 0.8387, 0.4373, 0.0306], ["N", 0.5234, 0.5869, 0.4804], ["Al", 0.5069, 0.8319, 0.7094], ["O", 0.4314, 0.6977, 0.2462], ["Al", 0.7345, 0.6703, 0.7608], ["N", 0.8504, 0.0248, 0.5635], ["O", 0.4535, 0.1114, 0.0117], ["Al", 0.19, 0.2635, 0.7626], ["O", 0.2646, 0.683, 0.4343], ["O", 0.785, 0.5936, 0.4346], ["O", 0.3736, 0.4731, 0.066], ["Al", 0.9451, 0.5227, 0.1193], ["Al", 0.2339, 0.1203, 0.1882], ["O", 0.7248, 0.0682, 0.8677], ["Al", 0.7953, 0.0436, 0.4122], ["Al", 0.3198, 0.7709, 0.1702], ["O", 0.9619, 0.5209, 0.8382], ["O", 0.2612, 0.2516, 0.399], ["O", 0.7349, 0.6473, 0.9136], ["O", 0.4029, 0.6933, 0.8994], ["Al", 0.4229, 0.6962, 0.3975], ["O", 0.3005, 0.3047, 0.8712], ["O", 0.257, 0.9394, 0.4408], ["Al", 0.0795, 0.7478, 0.1436], ["Al", 0.5459, 0.2904, 0.6692], ["O", 0.0175, 0.9835, 0.8788], ["O", 0.4093, 0.8648, 0.075], ["O", 0.2301, 0.2786, 0.1735], ["O", 0.6584, 0.4193, 0.3475], ["Al", 0.4944, 0.567, 0.6406], ["Al", 0.7162, 0.562, 0.2873], ["O", 0.1033, 0.9583, 0.644], ["O", 0.4697, 0.326, 0.5253], ["O", 0.3502, 0.8037, 0.6874], ["O", 0.8144, 0.8098, 0.7493], ["O", 0.1429, 0.6782, 0.7243], ["Al", 0.2736, 0.3653, 0.2952], ["O", 0.9885, 0.2831, 0.2113], ["Al", 0.8888, 0.5318, 0.5414], ["O", 0.0364, 0.1802, 0.734], ["Al", 0.1321, 0.6074, 0.3879], ["O", 0.0976, 0.469, 0.0969], ["O", 0.0196, 0.2847, 0.9686], ["Al", 0.0109, 0.016, 0.5344], ["O", 0.2561, 0.2414, 0.625], ["O", 0.6587, 0.2063, 0.5992], ["O", 0.3667, 0.0485, 0.2478], ["Y", 0.1158, 0.3426, 0.5258], ["O", 0.0286, 0.8939, 0.4347], ["Al", 0.0004, 0.1766, 0.3236], ["O", 0.0229, 0.612, 0.5002], ["O", 0.7336, 0.81, 0.4992], ["Al", 0.1095, 0.0402, 0.7645], ["O", 0.1301, 0.4049, 0.7081], ["Al", 0.9147, 0.3898, 0.9022], ["O", 0.5993, 0.421, 0.938], ["O", 0.2183, 0.6781, 0.1013], ["N", 0.5083, 0.1832, 0.7918], ["O", 0.1703, 0.4609, 0.3622], ["O", 0.1071, 0.0726, 0.2743], ["O", 0.5514, 0.4355, 0.708], ["O", 0.8139, 0.9398, 0.299], ["Al", 0.7494, 0.9841, 0.1536], ["Al", 0.5904, 0.0367, 0.7958], ["Al", 0.1041, 0.5343, 0.7819], ["Al", 0.3706, 0.1614, 0.8823], ["O", 0.769, 0.8689, 0.0561], ["Al", 0.3802, 0.843, 0.9255], ["O", 0.8421, 0.1739, 0.3446], ["N", 0.5962, 0.9462, 0.198], ["Y", 0.1886, 0.7976, 0.5777], ["O", 0.1928, 0.0799, 0.0532], ["O", 0.9184, 0.3802, 0.5527], ["Y", 0.8974, 0.1251, 0.9351], ["Al", 0.4642, 0.0083, 0.1307], ["Al", 0.5063, 0.4385, 0.1537], ["O", 0.2297, 0.8721, 0.9091], ["O", 0.3571, 0.562, 0.7085], ["Al", 0.6774, 0.6602, 0.5375], ["O", 0.4837, 0.8479, 0.4083], ["O", 0.0448, 0.6876, 0.2829]]}, "run_times": ["r²SCAN and HSE06 on the channel's crystal in our DFT code (8 atoms): 8 s on 16 vCPUs (Intel Xeon).", "melt and quench of the insulator on the channel with PET-MAD, 10 runs (289 atoms): 666 to 1,833 s each on 16 vCPUs (AMD EPYC, Intel Xeon).", "r²SCAN relaxation of the stack in our DFT code, 10 runs (385 atoms): 175 to 347 s each on 16 vCPUs (Intel Xeon).", "melt, quench and vibrations of the glass with PET-MAD, on its energy's gradient, 6 runs (119 atoms): 2,764 to 5,544 s each on 4 vCPUs (AMD EPYC, Intel Xeon).", "r²SCAN relaxation of the glass in our DFT code, 6 runs (119 atoms): 81 to 229 s each on 16 vCPUs (AMD EPYC, Intel Xeon).", "levels of the glass in our DFT code, once with HSE06 and twice with dielectric-dependent PBE0, 6 runs (119 atoms): 150 to 513 s each on 16 vCPUs (AMD EPYC, Intel Xeon)."]}